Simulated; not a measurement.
{"formula": "Sc2Pt4GeSi", "space_group": "Amm2", "property": "relaxed structure and formation energy", "method": {"name": "r²SCAN", "program": "our DFT code", "known_error": "On alloys and other crystals with few anions or none in our tests, it missed measured formation enthalpies by 0.05 eV per atom and volumes by 1.5% on average. Its competing phases and elements may have used any of our builds. Put on one zero, their energies agreed within 0.13 meV per atom in nine of ten, but about one magnetic run in fifty ended in another state."}, "notes": ["A learned potential took the relaxation's first steps, and DFT finished it. No distortion of lower symmetry was looked for, except any that an order of spins or orbitals brings, so the crystal may be unstable against one.", "The values with spin–orbit coupling rest on a further run, with no atom moved. All the others leave it out. In our tests on six compounds, our DFT code and VASP differed by 0.01 eV per atom on average in the coupling's effect on the formation energy.", "The hull is built from a list of measured and predicted phases of these elements, in the same method. Most of those were relaxed by a learned potential and then loosely by DFT, which in a few left the potential's cell as it was.", "In our tests the cohesive energies of 22 transition metals missed by 0.4 eV per atom on average, and a compound carries its elements' errors in proportion.", "The states at the Fermi level are averaged over about 0.1 eV.", "A label such as Sc1 counts that element's sites, in the structure's order.", "The formation energy is relative to hcp Sc (ferromagnetic in r²SCAN, unlike the real metal; the moments lower that metal by about 40 meV per Sc atom), fcc Pt, diamond Ge and diamond Si.", "Our list of phases has no other structure of this formula, so none was compared."], "structure": {"cell": {"a": 7.05, "b": 3.691, "c": 9.987}, "sites": [["Sc", "2a", 0, 0, 0], ["Sc", "2b", 0.5, 0, 0.0899], ["Pt", "4c", 0.2078, 0, 0.6788], ["Pt", "4c", 0.3036, 0, 0.4073], ["Ge", "2a", 0, 0, 0.2803], ["Si", "2b", 0.5, 0, 0.8092]], "relaxed_in": "r²SCAN", "before_relaxation": {"source": "a calculated one from the Open Quantum Materials Database", "space_group": "Amm2", "cell": {"a": 7.111, "b": 3.706, "c": 10.054}, "sites": [["Sc", "2a", 0, 0, 0], ["Sc", "2b", 0.5, 0, 0.0926], ["Pt", "4c", 0.2084, 0, 0.6797], ["Pt", "4c", 0.3036, 0, 0.4094], ["Ge", "2a", 0, 0, 0.2806], ["Si", "2b", 0.5, 0, 0.8118]]}}, "values": {"formation_energy_eV_per_atom": -1.126, "energy_above_hull_meV_per_atom": 7, "cohesive_energy_eV_per_atom": 6.04, "band_gap_eV": 0.0, "states_at_fermi_level_per_eV_per_atom": 0.27, "unenhanced_sommerfeld_coefficient_mJ_per_K2_per_mol_of_atoms": 0.64, "density_g_per_cm3": 12.41, "volume_Å3_per_atom": 16.24, "magnetic_order": "none", "formation_energy_with_spin_orbit_eV_per_atom": -1.1, "band_gap_with_spin_orbit_eV": 0.0, "states_at_fermi_level_with_spin_orbit_per_eV_per_atom": 0.27, "dimensions_of_bonding": 3, "is_polar": true, "nearest_neighbours_Å": {"Pt–Si": 2.44, "Pt–Ge": 2.49, "Sc–Ge": 2.8, "Sc–Si": 2.8}, "neighbours": {"Sc1": "3 Ge (1 at 2.80 and 2 at 2.87 Å), 8 Pt (4 at 2.96 and 4 at 2.97 Å) and 4 Sc (2 at 3.64 and 2 at 3.69 Å) [2 more Pt at 3.53 Å]", "Sc2": "3 Si (1 at 2.80 and 2 at 2.86 Å), 8 Pt (4 at 2.90 and 4 at 2.94 Å) and 4 Sc (2 at 3.64 and 2 at 3.69 Å) [2 more Pt at 3.46 Å]", "Pt1": "1 Si at 2.44 Å, 2 Ge at 2.57 Å, 4 Pt (1 at 2.79, 1 at 2.93 and 2 at 3.01 Å) and 4 Sc (2 at 2.90 and 2 at 2.96 Å)", "Pt2": "1 Ge at 2.49 Å, 2 Si at 2.51 Å, 4 Pt (1 at 2.77, 1 at 2.79 and 2 at 3.01 Å) and 4 Sc (2 at 2.94 and 2 at 2.97 Å)", "Ge": "6 Pt (2 at 2.49 and 4 at 2.57 Å) and 3 Sc (1 at 2.80 and 2 at 2.87 Å)", "Si": "6 Pt (2 at 2.44 and 4 at 2.51 Å) and 3 Sc (1 at 2.80 and 2 at 2.86 Å)"}, "shortest_distances_of_other_pairs_Å": {"Ge–Ge": 3.69, "Si–Si": 3.69, "Ge–Si": 3.99}, "lowest_mixture_of_other_formulas": [{"formula": "ScPtGe", "space_group": "Pnma", "share_of_atoms": 0.375, "formation_energy_eV_per_atom": -1.149, "structure_is_from": "the Materials Project"}, {"formula": "ScPt2Si", "space_group": "Cmcm", "share_of_atoms": 0.333, "formation_energy_eV_per_atom": -1.214, "structure_is_from": "the Materials Project"}, {"formula": "ScPt5Si", "space_group": "P4/mmm", "share_of_atoms": 0.292, "formation_energy_eV_per_atom": -1.018, "structure_is_from": "Alexandria"}], "energy_above_that_mixture_meV_per_atom": 7}, "notes_on_the_results": {"notes": ["No lower state came from starting with parallel spins.", "Its electrons could fill whole bands, but these overlap the next by at least 1.95 eV."]}, "run_times": {"relaxation_and_ground_state": ["The learned potential PET-MAD, first guess at the structure, which DFT may not use (8 atoms): 13 s on 4 vCPUs (AMD EPYC).", "Our DFT code, r²SCAN single point, 5 runs (8 atoms): from 11 s (240 k-points, light settings) to 30 s (750 k-points) on 4 vCPUs (AMD EPYC), summing to 94 s.", "Our DFT code, r²SCAN relaxation, 2 runs (8 atoms): 14 s (288 k-points, 7 steps) and 21 s (750 k-points, 6 steps) on 16 vCPUs (AMD EPYC).", "Our DFT code, r²SCAN single point with band energies (8 atoms, 384 k-points, bands at 295 k-points): 16 s on 16 vCPUs (AMD EPYC).", "Our DFT code, r²SCAN single point with density of states (8 atoms, 144 k-points, 1,152-point k-mesh for the density of states): 27 s on 4 vCPUs (AMD EPYC).", "Our DFT code, r²SCAN+SOC single point with density of states (8 atoms, 144 k-points, 1,152-point k-mesh for the density of states): 29 s on 16 vCPUs (AMD EPYC).", "Together these used 30 vCPU-minutes."]}}